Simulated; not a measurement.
{"material": "amorphous In₄₂Ga₂₈Sn₁₉Zn₁₁ oxide", "family": "amorphous oxide semiconductors", "design": {"base": "In", "second": "Zn", "second_percent": 11, "third": "Sn", "third_percent": 19, "fourth": "Ga", "fourth_percent": 28}, "nominal_atomic_percent": {"Ga": 11.02, "In": 16.54, "O": 60.63, "Sn": 7.48, "Zn": 4.33}, "method": "One cell of this glass, which learned potentials quenched from the melt and DFT then relaxed. One cell's values scatter about the glass's. Springs kept the hot anions from pairing. So fast a quench leaves more disorder than a real glass has, and the composition may really crystallise or unmix. VASP then calculated the cells in r²SCAN+rVV10 at one k-point, without spin. A cell counts as relaxed if no force is over 0.15 eV/Å. A learned potential proposes how the ions follow a strain or a field, and directions in which it slides are pinned. That can leave one cell's modulus a fifth too high. The moduli are Voigt's averages, an upper bound. Neighbours are counted within 1.32 times the cation's usual distance to its three nearest anions, and their means are over the cations. The mean bond length averages each kind of bond's median. The formation energy is from the elements' crystals and molecules, whose runs had their own cutoff and k-meshes, with no correction. The electrons' responses are plain r²SCAN's. The spectrum is of independent electrons on a finer mesh, with the empty bands raised by HSE06's shift. Tauc's line is fitted where α is 30,000 to 200,000 per cm, and no gap is given where it ends well below the cells' lowest transitions. The index is at 633 nm, from ε∞ in a finite field, with that spectrum's dispersion.", "check_against_measurements": {"summary": "Against measurements on dense films and bulk glasses of oxides and oxynitrides, this method's mean error, and its root-mean-square error in a change, were: density 1% low and 5% (45 cases); Young's modulus 18% low and 21% (29 cases); index 1% high and 3% (34 cases); dielectric constant κ 3% low and 37% (76 cases); Tauc gap 13% low and 23% (31 cases, and 1 with no value). Over amorphous materials of all sorts, they were 1% high and 2% for 50 bond lengths, and 1% high and 13% for 53 coordination numbers. No formation energy or thermal conductivity was compared.", "properties": {"density": {"bar": "met", "least_change_taken_as_resolved": "12%"}, "Young's modulus": {"bar": "missed, with an error in a change of 21% (23% among films), against a bar of 11% and 64% for predicting no change", "least_change_taken_as_resolved": "26%"}, "refractive index": {"bar": "missed, with an error in a change of 4.1% among films, against a bar of 3.5% and 19% for predicting no change", "least_change_taken_as_resolved": "7%"}, "dielectric constant κ": {"bar": "missed, with an error in a change of 37% (45% among films), against a bar of 15% and 90% for predicting no change", "least_change_taken_as_resolved": "57%"}, "mean bond length": {"bar": "missed, with an error in a change of 2.7% among films, against a bar of 2% and 22% for predicting no change", "least_change_taken_as_resolved": "4%"}, "mean coordination number": {"bar": "missed, with an error in a change of 13% (15% among films), against a bar of 10% and 69% for predicting no change", "least_change_taken_as_resolved": "17%"}}}, "atoms_in_the_cell": {"Ga": 11, "In": 17, "O": 63, "Sn": 8, "Zn": 5}, "density_g_per_cm3": 6.428, "youngs_modulus_gpa": 122.217, "mean_coordination": 5.293, "mean_bond_length_angstrom": 2.07, "formation_energy_ev_per_atom": -1.83, "bulk_modulus_gpa": 117.698, "shear_modulus_gpa": 46.052, "failures": [], "structure_from_the_learned_potential": {"cubic_cell_side_angstrom": 10.912, "positions_angstrom": {"Ga": [[5.255, 1.766, 8.444], [9.987, 0.384, 2.898], [0.539, 5.254, 10.047], [5.658, 8.506, 9.292], [4.373, 6.626, 3.36], [4.526, 4.076, 6.327], [7.673, 3.417, 7.162], [1.231, 9.636, 0.926], [5.37, 3.73, 1.654], [3.128, 9.713, 3.372], [4.41, 8.89, 0.981]], "In": [[9.044, 9.031, 0.68], [1.908, 2.468, 8.106], [0.491, 8.797, 8.616], [3.494, 6.189, 10.729], [10.784, 1.276, 10.538], [6.561, 0.646, 0.337], [3.862, 10.401, 6.757], [7.041, 0.458, 5.895], [10.024, 3.939, 2.698], [10.411, 1.07, 6.523], [6.082, 7.594, 6.273], [1.891, 4.449, 4.802], [8.309, 3.4, 10.521], [7.122, 5.013, 4.312], [2.358, 3.27, 1.249], [3.21, 0.283, 10.286], [6.714, 9.538, 3.164]], "O": [[1.532, 8.641, 3.369], [8.462, 1.191, 10.218], [1.386, 10.128, 10.055], [6.876, 2.66, 1.073], [8.447, 7.265, 10.788], [6.831, 7.333, 8.277], [9.199, 4.531, 4.724], [1.673, 7.902, 7.043], [9.681, 5.03, 9.93], [1.272, 6.892, 9.445], [3.093, 0.601, 3.854], [8.672, 4.91, 7.519], [0.095, 8.198, 1.126], [4.076, 2.485, 2.143], [3.314, 0.832, 8.191], [6.471, 0.419, 7.966], [3.317, 5.445, 6.198], [5.484, 6.352, 4.765], [8.449, 1.997, 6.318], [3.648, 3.268, 4.921], [10.083, 3.025, 0.72], [4.587, 8.47, 3.013], [9.332, 2.03, 3.335], [0.065, 0.043, 4.451], [10.268, 7.906, 5.029], [2.692, 5.885, 3.362], [3.05, 9.328, 5.25], [1.201, 3.216, 3.131], [8.022, 6.81, 5.403], [4.182, 9.342, 10.076], [0.733, 5.392, 6.271], [8.506, 10.417, 2.163], [8.122, 5.151, 2.309], [7.766, 7.853, 2.38], [10.73, 5.946, 3.018], [1.163, 2.379, 6.034], [0.655, 10.213, 6.945], [5.009, 1.104, 5.944], [7.041, 9.675, 10.106], [9.759, 9.717, 9.689], [4.959, 1.422, 10.239], [4.22, 3.281, 7.983], [0.141, 0.171, 1.41], [6.333, 4.171, 6.148], [6.101, 3.336, 3.5], [4.234, 4.244, 0.173], [2.9, 7.586, 1.132], [6.446, 0.717, 3.782], [1.63, 4.417, 8.781], [8.82, 10.381, 6.943], [6.794, 3.064, 8.762], [7.0, 9.312, 5.24], [5.44, 5.62, 2.146], [10.846, 1.731, 8.515], [5.497, 7.445, 0.14], [7.001, 5.151, 10.295], [1.927, 2.0, 10.581], [4.986, 8.849, 7.497], [1.535, 5.213, 0.738], [5.645, 10.217, 1.541], [4.055, 6.109, 8.78], [2.926, 10.159, 1.475], [9.675, 7.381, 7.712]], "Sn": [[8.204, 10.661, 8.817], [8.416, 6.332, 9.008], [1.035, 8.996, 5.379], [9.763, 5.912, 6.107], [2.243, 6.108, 7.721], [7.036, 6.397, 1.065], [1.325, 6.889, 2.194], [4.676, 1.826, 4.01]], "Zn": [[5.282, 4.474, 9.329], [7.53, 2.132, 2.916], [9.17, 7.014, 3.44], [8.811, 8.637, 6.124], [1.47, 1.536, 4.279]]}}, "structure_relaxed_by_dft": {"cubic_cell_side_angstrom": 10.893, "positions_angstrom": {"Ga": [[5.241, 1.757, 8.422], [9.965, 0.381, 2.896], [0.541, 5.247, 10.04], [5.648, 8.499, 9.268], [4.356, 6.604, 3.361], [4.525, 4.092, 6.312], [7.68, 3.397, 7.15], [1.232, 9.607, 0.931], [5.359, 3.708, 1.644], [3.127, 9.689, 3.364], [4.4, 8.879, 0.976]], "In": [[9.025, 9.014, 0.672], [1.908, 2.472, 8.098], [0.505, 8.793, 8.602], [3.498, 6.19, 10.704], [10.775, 1.277, 10.517], [6.565, 0.642, 0.335], [3.8, 10.378, 6.749], [7.019, 0.446, 5.89], [10.006, 3.932, 2.698], [10.404, 1.07, 6.502], [6.043, 7.57, 6.27], [1.878, 4.436, 4.797], [8.302, 3.392, 10.502], [7.109, 4.998, 4.306], [2.351, 3.27, 1.248], [3.206, 0.296, 10.277], [6.691, 9.516, 3.162]], "O": [[1.516, 8.624, 3.347], [8.476, 1.185, 10.205], [1.377, 10.132, 10.041], [6.876, 2.652, 1.071], [8.43, 7.249, 10.769], [6.817, 7.314, 8.256], [9.185, 4.507, 4.723], [1.672, 7.895, 7.025], [9.662, 5.013, 9.911], [1.267, 6.892, 9.43], [3.086, 0.592, 3.876], [8.667, 4.9, 7.509], [0.082, 8.167, 1.111], [4.057, 2.461, 2.142], [3.311, 0.84, 8.187], [6.483, 0.416, 7.956], [3.31, 5.459, 6.178], [5.46, 6.315, 4.773], [8.447, 1.976, 6.297], [3.647, 3.281, 4.902], [10.082, 3.023, 0.726], [4.589, 8.447, 3.005], [9.325, 2.029, 3.347], [0.062, 0.027, 4.455], [10.248, 7.892, 5.022], [2.67, 5.871, 3.356], [3.057, 9.267, 5.234], [1.193, 3.207, 3.122], [7.999, 6.794, 5.385], [4.166, 9.336, 10.046], [0.732, 5.391, 6.26], [8.478, 10.398, 2.158], [8.106, 5.137, 2.3], [7.732, 7.837, 2.376], [10.708, 5.929, 3.028], [1.171, 2.393, 6.021], [0.717, 10.224, 6.936], [4.987, 1.1, 5.953], [7.04, 9.653, 10.083], [9.749, 9.679, 9.661], [4.962, 1.426, 10.227], [4.212, 3.288, 7.967], [0.142, 0.17, 1.413], [6.336, 4.149, 6.136], [6.086, 3.326, 3.498], [4.217, 4.237, 0.167], [2.876, 7.589, 1.117], [6.434, 0.711, 3.783], [1.624, 4.417, 8.761], [8.832, 10.357, 6.925], [6.802, 3.045, 8.755], [6.975, 9.286, 5.238], [5.418, 5.605, 2.137], [10.821, 1.731, 8.491], [5.482, 7.432, 0.137], [6.984, 5.139, 10.273], [1.925, 2.02, 10.543], [4.968, 8.851, 7.478], [1.531, 5.212, 0.751], [5.634, 10.208, 1.537], [4.055, 6.114, 8.751], [2.925, 10.163, 1.477], [9.662, 7.37, 7.702]], "Sn": [[8.211, 10.646, 8.799], [8.405, 6.323, 8.991], [1.031, 8.985, 5.362], [9.744, 5.903, 6.093], [2.236, 6.107, 7.705], [7.018, 6.38, 1.061], [1.31, 6.87, 2.184], [4.665, 1.823, 4.015]], "Zn": [[5.281, 4.461, 9.303], [7.522, 2.127, 2.921], [9.142, 7.006, 3.425], [8.777, 8.616, 6.111], [1.461, 1.536, 4.26]]}}, "run_times": ["melt and quench on the learned potential PET-MAD-S 1.6 (with VASP's single points, to correct its pressure), 6 runs (99 to 104 atoms): 1,658 to 16,953 s each on 16 vCPUs (AMD EPYC, Intel Xeon).", "r²SCAN+rVV10 relaxation in VASP, 6 runs (99 to 104 atoms): 1,708 to 7,082 s each on 16 vCPUs (AMD EPYC, Intel Xeon).", "r²SCAN response to a field in VASP, 4 runs (99 to 102 atoms): 1,848 to 3,681 s each on 16 vCPUs (AMD EPYC, Intel Xeon).", "r²SCAN+rVV10 force constants in VASP, 4 runs (99 to 102 atoms): 1,327 to 2,480 s each on 16 vCPUs (AMD EPYC, Intel Xeon).", "r²SCAN+rVV10 elastic constants in VASP, 6 runs (99 to 104 atoms): 3,019 to 7,775 s each on 16 vCPUs (AMD EPYC, Intel Xeon).", "HSE06 levels in VASP, 4 runs (99 to 102 atoms): 190 to 412 s each on 16 vCPUs (AMD EPYC, Intel Xeon).", "r²SCAN optical spectrum in VASP, 4 runs (99 to 102 atoms): 1,731 to 2,382 s each on 16 vCPUs (AMD EPYC)."]}